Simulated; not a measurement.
{"formula": "Mg3Hf2Ni2", "space_group": "Cmmm", "property": "orbital make-up of the electronic states", "method": {"name": "r²SCAN, with Löwdin's projections of the states", "program": "our DFT code", "known_error": "In our tests on 61 crystals, our DFT code and VASP agreed within 0.05 eV on a centre and 1 point on a share nine times in ten, but another choice of orbitals often changes a share by 10 to 60% of itself, and typically moves a centre by 0.1 eV, or by 0.3 for an early metal's d and 0.7 for a metal's p."}, "notes": ["Our DFT code projects the states on free atoms' orbitals, made orthogonal by Löwdin's method, and our own script averages over energy, so counts and shares are approximate.", "A shell's centre is the mean energy of the middle 80% of its filled states, over all its element's atoms, and its marks are the means around their 10% and 90% points. Its count includes its share of the bonds, so a formally empty shell has one too.", "Energies are from the Fermi level, and states are counted down to −12 eV, or −17 for Hf 5d. A shell may have gaps between its marks, so its centre is a mean and needn't be a level. Weight in a distant band can pull a mark far out, and the centre too.", "Densities of states are of both spins, and are converged to about 5%, except beside narrow peaks and in dips. Those at the Fermi level are averaged over about 0.1 eV, so beside a steep edge they take in its tail.", "These states are calculated without spin–orbit coupling, which would split Hf 5d."], "caution": "Some of these results are doubtful; see the notes after them.", "structure": {"cell": {"a": 3.973, "b": 20.35, "c": 3.252}, "sites": [["Mg", "2a", 0, 0, 0], ["Mg", "4j", 0, 0.4161, 0.5], ["Hf", "4i", 0, 0.1837, 0], ["Ni", "4j", 0, 0.2881, 0.5]], "relaxed_in": "r²SCAN", "starting_structure": "a calculated one, made by putting other elements into a structure from the Materials Project or the Crystallography Open Database and relaxing it with the learned potential PET-OMat"}, "values": {"filled_shells": {"Hf 5d": {"electrons_per_atom": 3.3, "centre_eV": -2.38, "lower_mark_eV": -4.4, "upper_mark_eV": -0.4}, "Ni 3d": {"electrons_per_atom": 8.8, "centre_eV": -2.51, "lower_mark_eV": -3.7, "upper_mark_eV": -1.4}}, "states_at_the_fermi_level_per_eV_per_atom": 0.41, "mean_states_per_eV_per_atom_in_ranges_from_the_fermi_level": {"−1.5 to 0 eV": 0.61, "−0.3 to 0 eV": 0.48, "0 to 0.3 eV": 0.41, "0 to 1.5 eV": 0.6}, "shares_at_the_fermi_level_percent": {"Hf 5d": 43, "Ni 3d": 15, "the rest": 41}, "states_at_the_fermi_level_per_eV_per_atom_of_its_element": {"Hf 5d": 0.63, "Ni 3d": 0.22}}, "ground_state": {"method": "r²SCAN", "program": "our DFT code", "energy_above_hull_meV_per_atom": 29, "magnetic_order": "none"}, "notes_on_the_results": {"notes": ["Within 1.5 eV of the Fermi level the density of states, per eV and atom and averaged over about 0.1 eV, is highest (1.07) at +0.95 eV. It stays above half of that from +0.38 to +1.13 eV. Within 1.5 eV of the Fermi level it is lowest (0.40) at +0.10 eV.", "The rest of the states lies in shells that aren't named, such as most elements' outer s, or in no orbital, as between the atoms. At the Fermi level it is so large that the named shells are a poor description. Most metals' empty p shells aren't projected on, so their neighbours' counts and shares take in part of that weight."]}, "run_times": {"this_property": ["Our DFT code, r²SCAN single point with density of states (7 atoms, 891 k-points, 5,780-point k-mesh for the density of states): 42 s on 16 vCPUs (AMD EPYC)."]}}